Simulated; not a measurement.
{"formula": "Ir3PdGa4", "space_group": "P4/mmm", "property": "optical response and colour of a metal", "method": {"name": "r²SCAN", "program": "dft", "known_error": "In our tests on 21 metals, its reflectance near 633 nm missed the measured one by 4 percentage points in the median, but by 19 to 28 in copper, TiN and AuAl₂, and in an earlier test by 38 in VN."}, "notes": ["The spectrum is that of independent particles, without local fields or spin–orbit coupling. The free electrons' damping isn't calculated, but taken as 0.1 eV. The transitions between bands are smeared by 0.1 eV, and their lifetimes, which would smooth peaks and dips, are left out.", "A reflectance is a flat surface's at normal incidence, and the colour is that of its mirror reflection in daylight. They and ε are means over polarisations. The film is free-standing and has that mean ε, and the sunlight is AM1.5G. The sphere is far smaller than the wavelength, and a value for a range is a mean over photon energy.", "The lowest plasmon is taken as the first energy at which ε₁ rises through zero with an ε₂ under 2, or under 5 if that zero is sharp. The strongest peak of energy loss can lie far higher. Over 8 eV ε₁ often grazes zero, so the plasmon can be many eV wide, and another zero could have counted. Its energy hasn't been tested against measurement."], "values": {"unscreened_plasma_energy_of_free_electrons_eV": 5.07, "least_unscreened_plasma_energy_over_polarisations_eV": 4.52, "polarisation_of_plasmon_and_onset": "across c", "lowest_plasmon_eV": 19.69, "interband_onset_eV": null, "reflectance_percent": {"450 nm": 43, "550 nm": 46, "633 nm": 50, "650 nm": 51}, "permittivity_at_633_nm": {"ε1": -1.5, "ε2": 13}, "interband_ε2": {"0.5 eV": 75, "0.75 eV": 45, "1 eV": 29, "1.25 eV": 17, "1.5 eV": 15, "2 eV": 13, "3 eV": 12, "5 eV": 6.3}, "plasmonic_quality_−ε1/ε2_at_633_nm": 0.11, "colour_CIELAB": {"L*": 74, "a*": 2, "b*": 3, "C*": 4}, "sunlight_absorbed_by_an_opaque_piece_percent": 41, "daylight_through_a_10_nm_film_percent": 33, "width_of_hyperbolic_range_eV": 0.0, "absorption_of_a_small_sphere_in_water_um2_per_um3": {"400 to 700 nm": 18, "700 to 1350 nm": 6.7}, "mean_interband_ε2_from_800_to_2500_nm": 32}, "structure": {"cell": {"a": 4.337, "c": 5.962}, "sites": [["Ir", "1a", 0, 0, 0], ["Ir", "1b", 0, 0, 0.5], ["Ir", "1c", 0.5, 0.5, 0], ["Pd", "1d", 0.5, 0.5, 0.5], ["Ga", "4i", 0, 0.5, 0.2507]], "relaxed_in": "r²SCAN", "starting_structure": "a calculated one from the Alexandria database"}, "ground_state": {"method": "r²SCAN", "program": "dft", "energy_above_hull_meV_per_atom": 58, "magnetic_order": "none"}, "notes_on_the_results": {"notes": ["The free electrons' plasma energy is 5.07 eV (5.3 across c and 4.5 along c). The plasmon is given for light polarised across c, where the crystal conducts best. That polarisation's ε₁ first rises through zero at 2.31 eV, but with an ε₂ of 12 that is too damped to count as a plasmon. The lowest zero that is sharp, or has little loss, is the plasmon at 19.69 eV.", "Up to 8 eV, the mean ε₂ of the transitions between bands has a local peak of 13 at 7.3 eV. For light polarised across c, the ε₂ of the transitions between bands is already over 1 at 0.3 eV, the lowest energy that is looked at, so no onset is given. A clear window, in which it stays under 1 just above the plasmon, is looked for only where the plasmon lies under 5 eV.", "At 633 nm, by axis, ε is −3.1 + 13i across c and 1.8 + 14i along c. Depending on the polarisation, it reflects 52% across c and 45% along c, a contrast of 7 points.", "Between 0.5 and 5 eV, a small sphere of it in water absorbs with its most prominent peak at 4.88 eV, where its cross-section for each volume is 54 μm² per μm³ and ε is 0.79 + 6.8i for the polarisation that absorbs most. The sphere's plasmon needs ε₁ near −3.5 and a small ε₂.", "From 1.71 eV to 2.31 eV, ε₁ is negative for one polarisation and positive for another. But to count as hyperbolic it has to be larger in size than ε₂ in both, and no such range is 0.05 eV wide. Within that stretch it comes nearest at 2.02 eV, where ε is −2.5 + 13i across c and 2.6 + 13i along c."]}, "run_times": {"this_property": ["r²SCAN single point with independent-particle optics (8 atoms, 490 k-points, 245-point k-mesh for the optics, 118 bands, k·p interpolation between the k-points): 81 s on 4 vCPUs (AMD EPYC)."]}}